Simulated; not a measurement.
{"formula": "LaSe2", "space_group": "P2_1/c", "property": "point defect", "of": {"defect": "Se vacancy", "site": ["Se", "4e", 0.4978, 0.6762, 0.384]}, "method": {"name": "HSE06 supercell at one k-point, with the atoms held where r²SCAN+rVV10 left them after a search in PBEsol, and corrected for its size", "program": "VASP 6.6.1, with our DFT code for the band gap and the permittivities, and pydefect 0.10.1 for the correction", "known_error": "Seven anion vacancies' levels were 0.5 eV from measured ones on average."}, "notes": ["Charges from +2 to −2 were calculated, in a supercell of 48 atoms whose images lie 12.0 Å apart. There, at one mean-value k-point, away from Γ, VASP relaxed 13 defect structures with PBEsol, and then, with r²SCAN+rVV10, the best at each charge that the defect held. A relaxation stops, often at its first step in the second functional, once it is predicted to gain under 4 meV more in the first or 8 meV in the second, and that gain is counted. One that runs out of steps may have up to 50 meV left. The size correction (after Kumagai and Oba) uses a static permittivity of 17 to 41 by axis. Of two sites it is on the one that is lowest at a charge of 0, by 2.79 eV in PBEsol. Its other charges were started only there, and on another site its levels may differ."], "caution": "Some of these results are doubtful; see the notes after them.", "structure": {"cell": {"a": 8.585, "b": 4.262, "c": 8.516, "beta": 90.16}, "sites": [["La", "4e", 0.2236, 0.2211, 0.3727], ["Se", "4e", 0.1344, 0.7418, 0.1253], ["Se", "4e", 0.4978, 0.6762, 0.384]], "relaxed_in": "r²SCAN+rVV10", "starting_structure": "a calculated one from the Materials Project"}, "values": {"host_band_gap_eV": 0.68}, "ground_state": {"method": "r²SCAN+rVV10", "program": "our DFT code", "energy_above_hull_meV_per_atom": 0, "magnetic_order": "none"}, "notes_on_the_results": {"notes": ["VASP then ran HSE06 on two of the defect's structures and on the perfect cell, with the atoms held. Those are the states that were stable in r²SCAN or might become so, and the hybrid hasn't tested any other charge. The valence-band top is the perfect cell's highest level, moved by r²SCAN's step from its k-point to the true top, and the gap of 0.7 eV is HSE06's by our DFT code.", "As the Fermi level rises through the gap, the defect's charge seems to go from 0 to −2. (0/−2) isn't settled: at a charge of −1, its hole might trap itself in so polar a crystal, and no distortion that would trap it was calculated. Whatever that state's energy, the charges 0 and −2 cross 0.04 eV above the valence-band top and 0.63 eV below the conduction-band bottom. The charge of 0 may not be stable at all, since the state at a charge of −1 may lie lower. No positive state was found to be stable in the gap.", "Counting from the valence-band top, the study from r²SCAN+rVV10's energies, in the same gap, has (0/−1) not settled; (−1/−2) not settled. Not all of that study's levels are settled.", "At a charge of 0, its nearest Se (at first 2.48 Å away) moves about 0.25 Å inwards. At a charge of −2, its nearest Se (at first 2.48 Å away) moves about 0.1 Å inwards.", "Much of the conduction-band bottom lies on La, whose 4f levels r²SCAN+rVV10 misplaces, so the defect's levels are less sure than usual.", "The remaining notes are on the crystal's structure and ground state.", "In r²SCAN+rVV10, a gap as narrow as this crystal's is often half the real one, or less."]}, "run_times": {"this_property": ["Our DFT code, r²SCAN single point, 2 runs (12 atoms): 10 s (36 k-points) and 18 s (108 k-points) on 4 vCPUs (AMD EPYC).", "Our DFT code, r²SCAN single point with band energies (12 atoms, 72 k-points, bands at 147 k-points): 20 s on 16 vCPUs (AMD EPYC).", "Our DFT code, r²SCAN single point with band energies, 3 runs (12 atoms, 72 k-points): from 13 s (bands at 4 k-points) to 19 s (bands at 31 k-points) on 4 vCPUs (AMD EPYC), summing to 49 s.", "Our DFT code, HSE06 single point with band energies (12 atoms, 72 k-points, bands at 2 k-points): 6.6 min on 16 vCPUs (AMD EPYC).", "Our DFT code, r²SCAN DFPT Γ-point phonons, permittivity and Born charges with their ground state (12 atoms, 72 k-points, 270-point k-mesh for the density and further k-points of its own for the field's response): 4.4 min on 16 vCPUs (AMD EPYC).", "pydefect, finite-size charge corrections, 14 runs: 2 to 3 s each on 4 vCPUs (AMD EPYC), summing to 34 s.", "Its runs, timed or not, include those on the perfect crystal, and the semilocal search for the defect's structures."]}}